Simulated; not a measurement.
{"formula": "Ba12IrAu6", "space_group": "R-3", "property": "Bader charges", "method": {"name": "r²SCAN, with Bader's analysis of the density", "program": "our DFT code", "known_error": "In our tests on over 100 crystals, our DFT code's and VASP's mean charges of an element differed by 0.01 e in the median, and by about 0.3 e at most, in perchlorates, where our DFT code's match a calculation with all the electrons."}, "notes": ["A Bader charge is not an oxidation state: in a salt it's usually smaller, and in an alloy it also counts how the atoms share the space.", "Our own script averages the atoms' charges, and gives any maximum of the density on a bond between two like atoms of a non-metal or metalloid to those atoms.", "Electrons between the atoms, as in an electride, count as an atom's unless the density has a maximum there.", "The values leave out spin–orbit coupling."], "structure": {"cell": {"a": 14.372, "c": 13.696}, "sites": [["Ba", "18f", 0.0264, 0.2172, 0.3957], ["Ba", "18f", 0.0412, 0.195, 0.8831], ["Ir", "3a", 0, 0, 0], ["Au", "18f", 0.0449, 0.2657, 0.6451]], "relaxed_in": "r²SCAN", "starting_structure": "a calculated one from the Alexandria database"}, "values": {"mean_charges_e": {"Ba": 1.04, "Ir": -2.05, "Au": -1.74}, "mean_basin_volumes_Å3": {"Ba": 37.5, "Ir": 45.5, "Au": 53.6}}, "ground_state": {"method": "r²SCAN", "program": "our DFT code", "energy_above_hull_meV_per_atom": 4, "magnetic_order": "none"}, "run_times": {"this_property": ["Our DFT code, r²SCAN single point with Bader charges (19 atoms, 128 k-points): 41 s on 16 vCPUs (Intel Xeon)."]}}